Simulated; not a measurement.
{"formula": "Gd2NF3", "space_group": "Ibam", "property": "a calculation that gave no result", "of": {"calculation": "magnetocrystalline anisotropy", "settings": {"functional": "r2SCAN", "self-consistent": true}}, "method": {"name": "magnetocrystalline anisotropy, for the crystal as relaxed in r²SCAN", "program": "dft"}, "notes": ["The remaining notes are on the crystal's structure and ground state.", "The gap of a halide in r²SCAN is typically 25 to 35% too narrow, by our tests.", "r²SCAN can choose the wrong magnetic order, or give one to a crystal that really has none."], "structure": {"cell": {"a": 5.804, "b": 10.983, "c": 5.824}, "sites": [["Gd", "8j", 0.2259, 0.1003, 0], ["N", "4a", 0, 0, 0.25], ["F", "4b", 0.5, 0, 0.25], ["F", "8j", 0.0851, 0.2884, 0]], "relaxed_in": "r²SCAN", "starting_structure": "a calculated one, made by putting other elements into a structure from the Materials Project or the Crystallography Open Database and relaxing it with the learned potential PET-OMat"}, "ground_state": {"method": "r²SCAN", "program": "dft", "energy_above_hull_meV_per_atom": 70, "magnetic_order": "antiferromagnetic"}, "notes_on_the_results": {"notes": ["The anisotropy is not settled, since the spins' response to spin–orbit coupling comes out unstable. An unstable response may be the method's fault, or the calculated collinear order may be no minimum.", "The remaining notes are on the crystal's structure and ground state.", "The crystal lies 70 meV per atom above another structure of this formula, one built by analogy with a form of La₂NF₃, in space group C2/m."]}, "run_times": {"this_calculation": ["r²SCAN single point with force-theorem magnetic anisotropy, stopped by an error, 3 runs (12 atoms, 4×4×4 k-mesh, spin-polarised): 45 to 69 s each on 16 vCPUs (Intel Xeon), summing to 3.0 min."]}}